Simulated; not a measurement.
{"formula": "VAuGa2", "space_group": "P4/mmm", "property": "magnetic ordering temperature, exchange couplings and magnons", "method": {"name": "r²SCAN linear response, with a classical Monte Carlo", "program": "The DFT code and UppASD 6.0.2"}, "notes": ["The spins are turned slightly, with all the electrons free to relax, and the energy is mapped on E = −Σ J e·e over pairs of unit vectors, so a positive J favours parallel spins.", "The model leaves out anisotropy, which can hold a collinear order against a small gain.", "The Curie–Weiss temperature is much rougher than an ordering temperature, and can have the wrong sign where couplings compete.", "A coupling's neighbours are the number of such pairs that an atom of its first site has, on average.", "The values leave out spin–orbit coupling.", "The remaining notes are on the crystal's structure and ground state.", "r²SCAN can give a metal moments that are too large, or that the real one lacks, and can choose the wrong order."], "caution": "Some of these results are doubtful; see the notes after them.", "values": {"neel_temperature_K": null, "mean_field_temperature_K": null, "curie_weiss_temperature_K": -430, "model_keeps_the_order": false, "magnon_bandwidth_meV": null, "mean_spins_with_what_they_induce_μB": {"V": 1.81}, "chief_couplings": [{"pair": "V–V", "distance_Å": 3.72, "neighbours": 2, "spins": "parallel", "J_meV": -25.3}, {"pair": "V–V", "distance_Å": 4.07, "neighbours": 4, "spins": "opposed", "J_meV": 12.1}, {"pair": "V–V", "distance_Å": 5.52, "neighbours": 8, "spins": "opposed", "J_meV": -17.5}, {"pair": "V–V", "distance_Å": 5.75, "neighbours": 4, "spins": "parallel", "J_meV": -8.5}, {"pair": "V–V", "distance_Å": 6.85, "neighbours": 8, "spins": "parallel", "J_meV": 6.0}, {"pair": "V–V", "distance_Å": 7.45, "neighbours": 2, "spins": "parallel", "J_meV": 7.2}]}, "structure": {"cell": {"a": 4.069, "c": 3.724}, "sites": [["V", "1a", 0, 0, 0], ["Au", "1c", 0.5, 0.5, 0], ["Ga", "2e", 0, 0.5, 0.5]], "relaxed_in": "r²SCAN", "starting_structure": "a calculated one from the Alexandria database"}, "ground_state": {"method": "r²SCAN", "program": "dft", "energy_above_hull_meV_per_atom": 46, "magnetic_order": "antiferromagnetic"}, "notes_on_the_results": {"notes": ["In this calculation it is a metal.", "All of one atom's couplings add up to: V +110 meV. In such a sum each counts as positive where it favours this order. The model fades them out between 12 and 24 Å, and each sum is of the faded ones, though the chief couplings are given whole. Couplings that aren't listed change these sums markedly. In the model, parallel spins lie 111 meV per spin above this order, with the structure held.", "Cooled in UppASD, the model ends in another collinear order, 61 meV per spin below this order. That gain is 52.7% of the cooled state's energy. In that state the V–V pairs at 3.72 Å that are parallel in this order have a mean cosine of −1.00, and the V–V pairs at 4.07 Å that are opposed in this order have a mean cosine of +1.00.", "In a classical Monte Carlo (UppASD) the cooled state orders at 753 K, against 902 K in mean field. Since that state isn't the collinear order that was calculated, neither of its temperatures is given as a value. Couplings from small turns may not hold so far from the calculated order, so they suggest only that turning some spins would lower it.", "The response is on a k-mesh of 1,053 points, with a smearing of 0.1 eV.", "A metal's distant couplings converge slowly. In our test on 142 metals of up to 16 atoms, by the force theorem, a k-mesh 1.5 times as fine, with the couplings faded out by 36 Å, changed the mean-field temperature by a median 1%. It changed those stiffnesses and magnon speeds that we would give as values by a median 3%, and one in ten by over 14%, and it reversed the order's stability against small turns in 9 of the metals."]}, "run_times": {"this_property": ["r²SCAN single point (8 atoms, 175 k-points, spin-polarised, light settings): 8 s on 4 vCPUs (AMD EPYC).", "r²SCAN single point with exchange couplings (8 atoms, 1,053 k-points, spin-polarised): 6.9 min on 8 vCPUs (Intel Xeon).", "UppASD, classical Heisenberg Monte Carlo temperature scan with the model's ground state (2 spins and 936 couplings per cell, supercells of some thousands of spins): 11 min on 2 vCPUs (AMD EPYC).", "Together these used 79 vCPU-minutes."]}}